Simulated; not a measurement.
{"formula": "Cu2MgSiSe3S", "space_group": "Cm", "property": "relaxed structure and formation energy", "method": {"name": "r²SCAN", "program": "dft", "known_error": "On compounds other than oxides and halides in our tests, it missed measured formation enthalpies by 0.06 eV per atom and volumes by 1.6% on average. Its competing phases and elements may have used one too. Put on one zero, their energies agreed within 0.13 meV per atom in nine of ten, but about one magnetic run in fifty ended in another state."}, "notes": ["A learned potential took the relaxation's first steps, and DFT finished it. No distortion of lower symmetry was looked for, except any that an order of spins or orbitals brings, so the crystal may be unstable against one.", "The hull is built from a list of measured and predicted phases of these elements, in the same method. Most of those were relaxed by a learned potential and then loosely by DFT, which in a few left the potential's cell as it was.", "In our tests the cohesive energies of 22 transition metals missed by 0.4 eV per atom on average, and a compound carries its elements' errors in proportion.", "A label such as Se1 counts that element's sites, in the structure's order.", "The formation energy is relative to fcc Cu, hcp Mg, diamond Si, trigonal Se and orthorhombic S₈.", "Our list of phases has no other structure of this formula, so none was compared.", "r²SCAN puts Cu's and Ag's filled d levels too high, so such a compound's gap is typically 0.6 to 1.1 eV too narrow, and can close."], "values": {"formation_energy_eV_per_atom": -0.688, "energy_above_hull_meV_per_atom": 20, "cohesive_energy_eV_per_atom": 3.78, "band_gap_eV": 1.46, "gap_is_direct": true, "least_direct_gap_eV": 1.46, "density_g_per_cm3": 4.43, "volume_Å3_per_atom": 21.03, "magnetic_order": "none", "dimensions_of_bonding": 3, "is_polar": true, "nearest_neighbours_Å": {"Si–S": 2.16, "Cu–S": 2.27, "Si–Se": 2.29, "Mg–S": 2.48}, "neighbours": {"Cu": "1 S at 2.27 Å and 3 Se (2 at 2.42 and 1 at 2.43 Å) [CuSSe₃ tetrahedron, angles 103 to 116°]", "Mg": "1 S at 2.48 Å and 3 Se (2 at 2.58 and 1 at 2.59 Å) [MgSSe₃ tetrahedron, angles 105 to 119°]", "Si": "1 S at 2.16 Å and 3 Se (2 at 2.29 and 1 at 2.30 Å) [SiSSe₃ tetrahedron, angles 105 to 112°]", "Se1": "1 Si at 2.30 Å, 2 Cu at 2.43 Å and 1 Mg at 2.59 Å", "Se2": "1 Si at 2.29 Å, 2 Cu at 2.42 Å and 1 Mg at 2.58 Å", "S": "1 Si at 2.16 Å, 2 Cu at 2.27 Å and 1 Mg at 2.48 Å"}, "shortest_distances_of_other_pairs_Å": {"Cu–Mg": 3.71, "Cu–Si": 3.71, "Cu–Cu": 3.74, "Mg–Si": 3.86}, "lowest_mixture_of_other_formulas": [{"formula": "Cu3SiSe4", "space_group": "I-42m", "share_of_atoms": 0.5, "formation_energy_eV_per_atom": -0.36, "structure_is_from": "OQMD"}, {"formula": "Mg2SiS4", "space_group": "Pnma", "share_of_atoms": 0.219, "formation_energy_eV_per_atom": -1.327, "structure_is_from": "the Materials Project"}, {"formula": "Mg2SiSe4", "space_group": "Pnma", "share_of_atoms": 0.219, "formation_energy_eV_per_atom": -1.085, "structure_is_from": "the Materials Project"}, {"formula": "Cu", "share_of_atoms": 0.062}], "energy_above_that_mixture_meV_per_atom": 20}, "structure": {"cell": {"a": 7.922, "b": 7.937, "c": 6.629, "beta": 126.18}, "sites": [["Cu", "4b", 0, 0.2359, 0], ["Mg", "2a", 0.4812, 0, 0.4739], ["Si", "2a", 0.9988, 0, 0.4828], ["Se", "2a", 0.6395, 0, 0.2252], ["Se", "4b", 0.1235, 0.2298, 0.7423], ["S", "2a", 0.0955, 0, 0.2384]], "relaxed_in": "r²SCAN", "before_relaxation": {"source": "a calculated one from the Open Quantum Materials Database", "space_group": "Cm", "cell": {"a": 7.972, "b": 8.008, "c": 6.68, "beta": 125.96}, "sites": [["Cu", "4b", 0, 0.2369, 0], ["Mg", "2a", 0.4805, 0, 0.4757], ["Si", "2a", 0.9991, 0, 0.4819], ["Se", "2a", 0.6392, 0, 0.2259], ["Se", "4b", 0.1243, 0.23, 0.7422], ["S", "2a", 0.0954, 0, 0.2366]]}}, "notes_on_the_results": {"notes": ["Through its 3 Se and 1 S, Cu shares corners with 4 Cu (Cu–S/Se–Cu 110 to 119°), 4 Mg and 4 Si. Through its 3 Se and 1 S, Mg shares corners with 8 Cu and 4 Si. Through its 3 Se and 1 S, Si shares corners with 8 Cu and 4 Mg.", "No moments survive from a start with parallel spins.", "The band gap is direct, at Γ."]}, "run_times": {"relaxation_and_ground_state": ["The learned potential PET-MAD, first guess at the structure, which DFT may not use (8 atoms): 8 s on 4 vCPUs (AMD EPYC).", "r²SCAN single point, 2 runs (8 atoms): 19 s (60 k-points, spin-polarised) and 30 s (245 k-points) on 4 vCPUs (Intel Xeon).", "r²SCAN relaxation (8 atoms, 60 k-points, 5 steps): 41 s on 4 vCPUs (AMD EPYC 7R13).", "r²SCAN single point with band energies, 2 runs (8 atoms, 60 k-points): 11 s (bands at 5 k-points) and 22 s (bands at 115 k-points) on 4 vCPUs (AMD EPYC).", "Together these used 8.7 vCPU-minutes."]}}